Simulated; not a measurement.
{"formula": "Li4MnSbO6", "space_group": "C2", "property": "altermagnetism and spin splitting", "method": {"name": "r²SCAN+U (U = 1.7 eV on Mn)", "program": "dft", "known_error": "Its classing of a given order agreed with a second analysis for all 137 antiferromagnets in our tests, so it is as sure as the calculated order and structure."}, "notes": ["These values belong to the calculated collinear order, which may well not be the real one, and another order would have others.", "In the calculated order, spins are opposed in half of the Mn–Mn pairs at 5.09 Å and in half at 5.19 Å. The real crystal's pattern can be another.", "The values leave out spin–orbit coupling.", "The remaining notes are on the crystal's structure and ground state.", "In our tests on oxides, the gap in r²SCAN with a U missed measured ones by 0.5 eV on average, and was about as often too wide as too narrow.", "r²SCAN+U can choose the wrong magnetic order, or give one to a crystal that really has none."], "values": {"is_altermagnet": false, "largest_spin_moment_within_a_sphere_μB": 3.34}, "structure": {"cell": {"a": 5.094, "b": 9.048, "c": 5.096, "beta": 108.11}, "sites": [["Li", "2a", 0, 0, 0], ["Li", "2a", 0, 0.3141, 0], ["Li", "2a", 0, 0.6567, 0], ["Li", "2b", 0, 0.1589, 0.5], ["Mn", "2b", 0, 0.8276, 0.5], ["Sb", "2b", 0, 0.4952, 0.5], ["O", "4c", 0.2295, 0.6516, 0.7359], ["O", "4c", 0.237, 0.4841, 0.2608], ["O", "4c", 0.2446, 0.8362, 0.2804]], "relaxed_in": "r²SCAN+U (U = 1.7 eV on Mn)", "starting_structure": "a calculated one from the Open Quantum Materials Database"}, "ground_state": {"method": "r²SCAN+U", "program": "dft", "energy_above_hull_meV_per_atom": 8, "magnetic_order": "antiferromagnetic"}, "notes_on_the_results": {"notes": ["It isn't an altermagnet, since a translation takes one spin's atoms to the other's, which makes the two spins' bands the same at every k-point. None of the orders that were searched is one."]}}